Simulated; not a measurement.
{"formula": "Zr2SnGeTe2", "space_group": "P-4m2", "property": "electric field gradients and quadrupole couplings", "method": {"name": "r²SCAN", "program": "dft", "known_error": "In our tests on 74 crystals, 83 quadrupole couplings of various elements lay typically 10% from the measured ones, and within 25% four times in five, though small ones can be far off."}, "notes": ["The gradients are for atoms at rest. Vzz is the tensor's principal value of largest size. A coupling is the size of eQVzz/h, for the isotope's tabulated quadrupole moment Q (Stone, IAEA, INDC(NDS)-0833, 2021).", "Spin–orbit coupling is left out, which can move the gradients at and beside Sn and Te. In our tests it moved some heavy elements' by next to nothing, and Bi's in Bi₂Se₃ by over half."], "caution": "Some of these results are doubtful; see the notes after them.", "values": {"sites": {"Zr": {"Vzz_1e21_V_per_m2": -4.27, "asymmetry": 0.34, "isotope": "91Zr", "quadrupole_coupling_size_MHz": 18.2, "highest_NQR_line_MHz": 5.33}, "Sn": {"Vzz_1e21_V_per_m2": -23.9, "asymmetry": 0.0}, "Ge": {"Vzz_1e21_V_per_m2": -11.6, "asymmetry": 0.0, "Vzz_axis": "along c", "isotope": "73Ge", "quadrupole_coupling_size_MHz": 54.8, "highest_NQR_line_MHz": 9.14}, "Te": {"Vzz_1e21_V_per_m2": -2.98, "asymmetry": 0.01}}}, "structure": {"cell": {"a": 3.987, "c": 8.74}, "sites": [["Zr", "2g", 0, 0.5, 0.2561], ["Sn", "1a", 0, 0, 0], ["Ge", "1b", 0.5, 0.5, 0], ["Te", "2g", 0, 0.5, 0.621]], "relaxed_in": "r²SCAN", "starting_structure": "a calculated one from the Open Quantum Materials Database"}, "ground_state": {"method": "r²SCAN", "program": "dft", "energy_above_hull_meV_per_atom": 11, "magnetic_order": "none"}, "notes_on_the_results": {"notes": ["By Löwdin's projections, Ge's p orbital along the axis of Vzz holds 1.18 electrons, and the two across it 0.89 each on average. These counts move charge from anions to cations, so they compare only between sites with like neighbours, and to about 0.03 electron. In our tests such counts followed large changes of a gradient, but not always those of about 10%.", "At Zr, Sn and Te, a coarser mesh of k-points may change the gradient by up to a quarter, or by 0.04 × 10²¹ V/m² where it is small."]}, "run_times": {"this_property": ["r²SCAN single point with electric field gradients (6 atoms, 2,890 k-points): 19 s on 16 vCPUs (AMD EPYC).", "r²SCAN single point with electric field gradients (6 atoms, 1,280 k-points): 25 s on 4 vCPUs (AMD EPYC).", "r²SCAN single point (6 atoms, 648 k-points): 28 s on 4 vCPUs (AMD EPYC).", "Together these used 8.6 vCPU-minutes."]}}